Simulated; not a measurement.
{"formula": "BaRuO3", "space_group": "P6_3/mmc", "property": "surface energy and work function", "of": {"face": "(1 0 -1 1)", "terminations": ["Ru, with BaO at 0.39 Å beneath it as cut", "BaO, with Ba2O6 at 0.80 Å beneath it as cut"]}, "method": {"name": "r²SCAN on a slab", "program": "dft", "known_error": "In our r²SCAN tests on four faces of Fe and Ni, work functions were 0.25 to 1.0 eV too low, and Fe's mean surface energy matched measurement; other magnets' are untested."}, "notes": ["Those differ slightly, which adds to the error of any difference between the runs, and can by itself fail a check.", "The slab was started in the crystal's magnetic order, and no other was tried at the face.", "The surface stress is rough: in our test on one face of a metal, it went from 0.8 to 1.9 N/m with the mesh and the thickness.", "The moments are sizes, for each element's outermost atoms, however deep those lie. Each is within a sphere whose radius is about 0.4 of its atom's shortest bond, so a change in that bond at the face changes the value by that alone.", "The cut breaks 25.6 Ba–O (2.88 to 2.94 Å) and 5.8 Ru–O (1.99 to 2.00 Å) bonds per nm², for the two new faces together.", "The slab's two sides differ, so its energy and stress are their means, and any pair of numbers is in the order of the terminations.", "The slab is bare and stoichiometric. A learned potential (PET-OMat) chose its cut and starting positions, from which r²SCAN relaxed it, with its middle held. A reconstruction may have been missed, and no other thickness was tried.", "The remaining notes are on the crystal's structure and ground state.", "The measured crystal that matches it was made under high pressure, and may be only metastable at normal pressure.", "Without a U, r²SCAN can turn an insulating oxide or halide with moments into a metal.", "r²SCAN can give a metal moments that are too large, or that the real one lacks, and can choose the wrong order."], "caution": "The crystal's structure or ground state is in some doubt; see the notes after the results.", "values": {"mean_surface_energy_J_per_m2": 1.08, "work_function_eV": [3.12, 3.03], "mean_tensile_surface_stress_averaged_over_directions_N_per_m": -0.1, "outer_atoms_move_out_from_slab_middle_A": [{"Ru": -0.6}, {"O": -0.11, "Ba": -0.2}], "moment_within_spheres_of_topmost_atoms_μB": [{"Ru": 0.66}, {"Ru": 0.97}], "their_moment_within_spheres_in_the_crystal_μB": [{"Ru": 1.15}, {"Ru": 1.1}]}, "structure": {"cell": {"a": 5.744, "c": 14.124}, "sites": [["Ba", "2b", 0, 0, 0.25], ["Ba", "4f", "1/3", "2/3", 0.0906], ["Ru", "2a", 0, 0, 0], ["Ru", "4f", "1/3", "2/3", 0.6564], ["O", "6h", 0.5148, 0.0296, 0.25], ["O", "12k", 0.1645, 0.329, 0.5801]], "relaxed_in": "r²SCAN", "starting_structure": "a measured one from the Crystallography Open Database", "slab": {"atoms": 90, "thickness_A": 14.1, "surface_cell": {"a": 5.74, "b": 15.25, "gamma": 79.1}}}, "ground_state": {"method": "r²SCAN", "program": "dft", "energy_above_hull_meV_per_atom": 0, "magnetic_order": "ferromagnetic"}, "notes_on_the_results": {"notes": ["Another cut of this face gives 1.02 J/m², as the mean of its two sides.", "The remaining notes are on the crystal's structure and ground state.", "The Ru ions lie on a symmetry axis and, by a rough count from the net moment, may have their d level partly filled, and no run started from a Jahn–Teller distortion that alternates from ion to ion. So r²SCAN could have missed a gap that needs such a distortion, or an order of the orbitals or charges.", "The ground state leaves out spin–orbit coupling, which is strong on Ru, and can change or remove the moments, and with them the order and any gap."]}, "run_times": {"this_property": ["The learned potential PET-OMat, first guess at the structure, which DFT may not use (30 atoms): 14 s on 4 vCPUs (AMD EPYC).", "The learned potential PET-OMat, screening and relaxations of candidate slabs, 4 runs: from 1.9 min (at most 96 atoms, 1 face) to 6.3 min (at most 159 atoms, 7 faces) on 16 vCPUs (AMD EPYC), summing to 14 min.", "r²SCAN relaxation in a fixed cell, with its SCF unconverged (90 atoms, 21 k-points, spin-polarised, cell with vacuum): 2.1 h on 16 vCPUs (AMD EPYC).", "r²SCAN relaxation in a fixed cell (90 atoms, 21 k-points, spin-polarised, cell with vacuum, 7 steps): 3.9 h on 32 vCPUs (Intel Xeon).", "r²SCAN relaxation in a fixed cell (60 atoms, 28 k-points, spin-polarised, cell with vacuum, 12 steps): 39 min on 16 vCPUs (AMD EPYC).", "r²SCAN single point (90 atoms, 40 k-points, spin-polarised, cell with vacuum): 12 min on 16 vCPUs (AMD EPYC).", "r²SCAN single point, 6 runs (spin-polarised): from 45 s (30 atoms, 500 k-points) to 4.3 min (30 atoms, 560 k-points) on 16 vCPUs (AMD EPYC), summing to 16 min.", "r²SCAN single point, 2 runs (90 atoms, 40 k-points, spin-polarised, cell with vacuum): 6.3 to 9.2 min each on 32 vCPUs (AMD EPYC).", "r²SCAN relaxation in a fixed cell, 3 runs (spin-polarised, cell with vacuum, 7 steps): from 65 s (30 atoms, 49 k-points) to 11 min (90 atoms, 21 k-points) on 16 vCPUs (AMD EPYC), summing to 22 min.", "Together these used 193 vCPU-hours.", "These runs were for 5 cuts of its faces together."]}}